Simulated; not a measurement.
{"formula": "Er2Zn17", "space_group": "R-3m", "property": "relaxed structure and formation energy", "method": {"name": "r²SCAN", "program": "our DFT code", "known_error": "On compounds of trivalent lanthanides with 4f in the core in our tests, it missed measured volumes by 1.5% and five formation enthalpies by 0.1 eV per atom on average. Its competing phases and elements may have used one too. Put on one zero, their energies agreed within 0.13 meV per atom in nine of ten, but about one magnetic run in fifty ended in another state."}, "notes": ["A learned potential took the relaxation's first steps, and DFT finished it. No distortion of lower symmetry was looked for, except any that an order of spins or orbitals brings, so the crystal may be unstable against one.", "The hull is built from a list of measured and predicted phases of these elements, in the same method. Most of those were relaxed by a learned potential and then loosely by DFT, which in a few left the potential's cell as it was.", "The states at the Fermi level are averaged over about 0.1 eV.", "A label such as Zn1 counts that element's sites, in the structure's order.", "The formation energy is relative to hcp Er (taken without spin, though weak 5d moments would lower that metal by about 20 meV per atom in r²SCAN with 4f frozen) and hcp Zn.", "Er is calculated as trivalent, with its 4f electrons held in the core, so their moment and levels are left out. Its PAW file is pslibrary's, regenerated with an added f projector that was set by agreement with VASP.", "Holding 4f in the core leaves false steps in formation energy from one lanthanide to the next. The energy above the hull mostly cancels these steps. A frozen 4f shell overstates the lanthanides' contraction."], "values": {"formation_energy_eV_per_atom": -0.272, "energy_above_hull_meV_per_atom": 0, "band_gap_eV": 0.0, "states_at_fermi_level_per_eV_per_atom": 0.21, "unenhanced_sommerfeld_coefficient_mJ_per_K2_per_mol_of_atoms": 0.49, "density_g_per_cm3": 8.27, "volume_Å3_per_atom": 15.27, "magnetic_order_without_4f_moments": "none", "dimensions_of_bonding": 3, "is_polar": false, "nearest_neighbours_Å": {"Zn–Zn": 2.5, "Er–Zn": 3.04}, "neighbours": {"Er": "19 Zn at 3.04 to 3.39 Å", "Zn1": "13 Zn at 2.58 to 2.92 Å and 1 Er at 3.04 Å", "Zn2": "10 Zn (4 at 2.54, 4 at 2.59 and 2 at 2.69 Å) and 2 Er at 3.35 Å [icosahedron]", "Zn3": "10 Zn at 2.54 to 2.92 Å and 2 Er at 3.11 Å", "Zn4": "9 Zn at 2.50 to 2.82 Å and 3 Er (1 at 3.15, 1 at 3.29 and 1 at 3.39 Å) [distorted icosahedron]"}, "lowest_mixture_of_other_formulas": [{"formula": "ErZn11", "space_group": "I4_1/amd", "share_of_atoms": 0.737, "formation_energy_eV_per_atom": -0.216, "structure_is_by_analogy": true}, {"formula": "ErZn5", "space_group": "P6/mmm", "share_of_atoms": 0.263, "formation_energy_eV_per_atom": -0.33, "structure_is_from": "the Materials Project"}], "energy_above_that_mixture_meV_per_atom": -25}, "measured": ["Measured at an unlisted temperature: a = 8.947 Å and c = 13.120 Å (Journal of the Less-Common Metals 127, 189, 1987; COD 1525287). The relaxed volume is 4.3% smaller. In the measured cell, the relaxed fractional coordinates put every atom within 0.02 Å of its measured place.", "Measured: volume 15.95 Å³/atom (diffraction)."], "structure": {"cell": {"a": 8.816, "c": 12.934}, "sites": [["Er", "6c", 0, 0, 0.3349], ["Zn", "6c", 0, 0, 0.0996], ["Zn", "9d", 0.5, 0, 0.5], ["Zn", "18f", 0.2973, 0, 0], ["Zn", "18h", 0.1622, 0.8378, 0.4861]], "relaxed_in": "r²SCAN", "before_relaxation": {"source": "a measured one from the Crystallography Open Database", "space_group": "R-3m", "cell": {"a": 8.947, "c": 13.12}, "sites": [["Er", "6c", 0, 0, 0.335], ["Zn", "6c", 0, 0, 0.1002], ["Zn", "9d", 0.5, 0, 0.5], ["Zn", "18f", 0.2987, 0, 0], ["Zn", "18h", 0.1618, 0.8382, 0.4859]]}}, "notes_on_the_results": {"notes": ["Another structure of this formula, one from the Materials Project in space group P6_3/mmc, lies 2 meV per atom above the crystal, which counts as a tie, and has nearly the same volume.", "The relaxed crystal is itself among the listed phases, one from the Materials Project, and the Materials Project or the COD lists a sample in its space group.", "No lower state came from starting with parallel spins.", "Its electrons could fill whole bands, but these overlap the next by at least 0.80 eV."]}, "run_times": {"relaxation_and_ground_state": ["Our DFT code, r²SCAN single point, 2 runs (19 atoms): 16 s (112 k-points, light settings) and 17 s (32 k-points, spin-polarised) on 4 vCPUs (AMD EPYC).", "Our DFT code, r²SCAN single point, 3 runs (19 atoms): from 9 s (112 k-points, spin-polarised, light settings) to 16 s (400 k-points) on 16 vCPUs, summing to 35 s.", "Our DFT code, r²SCAN relaxation, 2 runs (19 atoms): 16 s (175 k-points, 5 steps) and 20 s (400 k-points, 4 steps) on 16 vCPUs (AMD EPYC).", "Our DFT code, r²SCAN single point with band energies (19 atoms, 175 k-points, bands at 98 k-points): 32 s on 16 vCPUs (Intel Xeon).", "Together these used 30 vCPU-minutes."]}}